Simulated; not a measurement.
{"material": "amorphous Al₂Ti₂O₇ on Ge", "family": "amorphous insulators on silicon, germanium and other cubic channels", "design": {"channel": "Ge", "host": "Ti", "guest": "Al", "share": 0.5, "nitrogen": 0}, "what": "one periodic stack of amorphous Al₂Ti₂O₇ and Ge(001), with two interfaces", "formula": "Al24Ti24Ge88O100", "method": "A stack is periodic, with two abrupt interfaces on Ge(001), and has no native oxide, interlayer, hydrogen or fixed charge. The insulator has just enough extra anions to take the electrons of the faces' cut bonds. The insulator was melted and quenched between the faces by the learned potential PET-MAD, with every mass set to 25 u, under restraints that keep the channel whole, its back bonds free of anions, the anions apart and the film unpolarised. Then r²SCAN relaxed it for up to about eight steps at one k-point, with the channel's inner planes held, and lined up the two sides by the potentials at their atoms. The insulator's edges are medians over 6 cells of the glass alone, which PET-MAD quenched and r²SCAN relaxed. They are from PBE0 with 1/ε∞ of exact exchange, in one snapshot of PET-MAD's zero-point and 300 K vibrations. The channel's edges are HSE06's at r²SCAN's lattice, with the valence edge raised as spin–orbit coupling raises r²SCAN's. The code is our DFT code, but for the channel's lattice and spin–orbit shift and the glass's ε∞, which are VASP's.", "check_against_measurements": {"summary": "This method failed its check, against internal photoemission from one group on 12 channels and photoemission from seven groups on silicon. Between channels, a change in the insulator's conduction edge over the channel's valence edge was 0.68 eV off (root mean square), where 0.5 was allowed and predicting no change gives 0.70. A change of insulator was 0.69 eV off for electrons, against 0.64, and 0.87 for holes, against 0.92. Without silica, both were about twice as far off as predicting no change. Against internal photoemission, the conduction edges of insulators other than silica lay 0.5 eV too low on silicon, on average, and 0.5 eV too high on germanium. Barriers for holes were 0.7 eV too high on average, and Al₂O₃'s and HfO₂'s on silicon 0.9 to 2.3 eV too high. Nine of the alloy channels weren't compared, SiGe among them. The channel's gap, which the barrier for electrons subtracts, is unchecked, as are the density, the permittivity and the bonds.", "properties": {}}, "caveats": ["The potential feels no long-range field, and it sets where the ions near the interface end up, and so the interface's dipole. Melting eight pairs again in r²SCAN moved their mean barriers by up to 0.7 eV, and the standard errors leave that out.", "A stack has a gap if r²SCAN gives it over 0.3 eV at its one k-point. The others are averaged in, and the mean is unsound if they are the majority.", "By our own rule, a cell is partly crystallised if its cations' strongest Bragg peak is over half a perfect crystal's. Glassy ones have 0.15 to 0.4 of it, and some lie between.", "The hybrid's gaps of these glasses can miss those of real films by about 2 eV either way. Silica's is 9.9 eV against a measured 8.9 (Afanas'ev and Stesmans, 2000)."], "against_photoemission": "This very pair wasn't compared. In the check's Al₂O₃ on Ge, the insulator's conduction edge over the channel's valence edge is 0.58 eV above one group's measured value, and the barrier for holes is 0.48 eV above what follows from that group's gap of the insulator. This design may miss by another amount.", "this_stack": {"electron_barrier_ev": 2.317, "hole_barrier_ev": 2.629, "r2scan_gap_at_one_k_point_ev": 0.473}, "mean_of_all_stacks": {"electron_barrier_ev": 1.716, "hole_barrier_ev": 3.236, "percent_with_a_gap": 100.0}, "partly_crystallised": false, "strongest_bragg_peak_of_the_cations": 0.198, "mean_atom_of_the_channel_faces": {"bonds_to_insulator_anions": 2.0, "bonds_to_insulator_cations": 0.0, "bonds_along_the_face": 0.0, "share_with_under_four_bonds": 0.062}, "largest_force_left_ev_angstrom": 0.381, "quench_ps": 13.8, "structure_from_learned_potential": {"lattice_angstrom": [[11.361, 0.0, 0.0], [0.0, 11.361, 0.0], [0.0, 0.0, 32.576]], "sites_fractional": [["Ge", 0.0368, 0.0225, 0.436], ["Ge", 0.2537, 0.2308, 0.4299], ["Ge", 0.989, 0.4837, 0.4331], ["Ge", 0.2777, 0.7871, 0.4355], ["Ge", 0.4985, 0.9939, 0.4359], ["Ge", 0.7819, 0.2714, 0.4347], ["Ge", 0.5126, 0.5067, 0.4506], ["Ge", 0.7479, 0.7068, 0.442], ["Ge", 0.1368, 0.3781, 0.3919], ["Ge", 0.389, 0.1212, 0.3875], ["Ge", 0.1333, 0.8813, 0.3899], ["Ge", 0.3832, 0.6215, 0.3985], ["Ge", 0.6247, 0.3817, 0.3963], ["Ge", 0.8865, 0.1251, 0.3934], ["Ge", 0.6434, 0.8704, 0.3987], ["Ge", 0.8786, 0.6198, 0.3895], ["Ge", 0.0056, 0.2534, 0.3493], ["Ge", 0.2546, 0.0028, 0.3464], ["Ge", 0.0033, 0.7535, 0.3495], ["Ge", 0.2561, 0.5093, 0.3503], ["Ge", 0.509, 0.2565, 0.3492], ["Ge", 0.7553, 0.0009, 0.3515], ["Ge", 0.5053, 0.7515, 0.3528], ["Ge", 0.7476, 0.4982, 0.3485], ["Ge", 0.125, 0.125, 0.3052], ["Ge", 0.375, 0.375, 0.3052], ["Ge", 0.125, 0.625, 0.3052], ["Ge", 0.375, 0.875, 0.3052], ["Ge", 0.625, 0.125, 0.3052], ["Ge", 0.875, 0.375, 0.3052], ["Ge", 0.625, 0.625, 0.3052], ["Ge", 0.875, 0.875, 0.3052], ["Ge", 0.0, 0.0, 0.2616], ["Ge", 0.25, 0.25, 0.2616], ["Ge", 0.0, 0.5, 0.2616], ["Ge", 0.25, 0.75, 0.2616], ["Ge", 0.5, 0.0, 0.2616], ["Ge", 0.75, 0.25, 0.2616], ["Ge", 0.5, 0.5, 0.2616], ["Ge", 0.75, 0.75, 0.2616], ["Ge", 0.125, 0.375, 0.218], ["Ge", 0.375, 0.125, 0.218], ["Ge", 0.125, 0.875, 0.218], ["Ge", 0.375, 0.625, 0.218], ["Ge", 0.625, 0.375, 0.218], ["Ge", 0.875, 0.125, 0.218], ["Ge", 0.625, 0.875, 0.218], ["Ge", 0.875, 0.625, 0.218], ["Ge", 0.0, 0.25, 0.1744], ["Ge", 0.25, 0.0, 0.1744], ["Ge", 0.0, 0.75, 0.1744], ["Ge", 0.25, 0.5, 0.1744], ["Ge", 0.5, 0.25, 0.1744], ["Ge", 0.75, 0.0, 0.1744], ["Ge", 0.5, 0.75, 0.1744], ["Ge", 0.75, 0.5, 0.1744], ["Ge", 0.125, 0.125, 0.1308], ["Ge", 0.375, 0.375, 0.1308], ["Ge", 0.125, 0.625, 0.1308], ["Ge", 0.375, 0.875, 0.1308], ["Ge", 0.625, 0.125, 0.1308], ["Ge", 0.875, 0.375, 0.1308], ["Ge", 0.625, 0.625, 0.1308], ["Ge", 0.875, 0.875, 0.1308], ["Ge", 0.9945, 0.0041, 0.0881], ["Ge", 0.2481, 0.2468, 0.0862], ["Ge", 0.0075, 0.4952, 0.086], ["Ge", 0.2495, 0.7453, 0.0865], ["Ge", 0.5063, 0.9946, 0.0855], ["Ge", 0.7505, 0.2477, 0.0844], ["Ge", 0.5065, 0.4992, 0.0835], ["Ge", 0.751, 0.7488, 0.0866], ["Ge", 0.1132, 0.3559, 0.0395], ["Ge", 0.3725, 0.1145, 0.0448], ["Ge", 0.1181, 0.8757, 0.0483], ["Ge", 0.3687, 0.6189, 0.0406], ["Ge", 0.6436, 0.3783, 0.0372], ["Ge", 0.8662, 0.1132, 0.0399], ["Ge", 0.6273, 0.8655, 0.0401], ["Ge", 0.8849, 0.6275, 0.0462], ["Ge", 0.0049, 0.2027, 0.9911], ["Ge", 0.2273, 0.0016, 0.0031], ["Ge", 0.9854, 0.7729, 0.0021], ["Ge", 0.2632, 0.4623, 0.9994], ["Ge", 0.4858, 0.2576, 0.0044], ["Ge", 0.7642, 0.9709, 0.9914], ["Ge", 0.4783, 0.7632, 0.9982], ["Ge", 0.8013, 0.502, 0.9939], ["O", 0.1276, 0.1553, 0.7466], ["O", 0.9108, 0.6709, 0.9175], ["O", 0.6979, 0.0328, 0.5546], ["O", 0.5478, 0.9717, 0.7624], ["O", 0.0771, 0.1836, 0.872], ["O", 0.3609, 0.7777, 0.6351], ["O", 0.2726, 0.3665, 0.6295], ["Ti", 0.7403, 0.997, 0.6075], ["O", 0.0913, 0.7616, 0.6294], ["O", 0.2703, 0.2309, 0.9253], ["Ti", 0.7448, 0.7646, 0.6667], ["O", 0.7069, 0.5938, 0.9666], ["O", 0.5042, 0.697, 0.9507], ["O", 0.2442, 0.0521, 0.8214], ["Al", 0.4462, 0.5255, 0.8629], ["Al", 0.1374, 0.2939, 0.6362], ["Al", 0.9455, 0.5024, 0.6051], ["O", 0.7251, 0.1422, 0.793], ["Ti", 0.9858, 0.3283, 0.8609], ["O", 0.828, 0.34, 0.8668], ["O", 0.5825, 0.3926, 0.6228], ["O", 0.8864, 0.3779, 0.4523], ["O", 0.7263, 0.0285, 0.9425], ["O", 0.1816, 0.3526, 0.5348], ["Ti", 0.7192, 0.4415, 0.8435], ["Al", 0.0384, 0.7993, 0.8154], ["O", 0.2107, 0.0772, 0.5366], ["Ti", 0.6406, 0.1375, 0.5172], ["Ti", 0.256, 0.4478, 0.5817], ["Al", 0.4916, 0.2759, 0.8352], ["O", 0.6575, 0.9778, 0.8519], ["O", 0.712, 0.6242, 0.646], ["O", 0.0167, 0.9458, 0.5674], ["O", 0.5488, 0.4232, 0.8356], ["O", 0.6637, 0.7593, 0.8085], ["O", 0.6961, 0.5303, 0.8869], ["O", 0.7028, 0.7837, 0.9004], ["O", 0.7427, 0.3729, 0.7845], ["Al", 0.815, 0.7087, 0.8097], ["Ti", 0.0092, 0.0987, 0.5831], ["O", 0.8129, 0.678, 0.4906], ["O", 0.9788, 0.2062, 0.5446], ["Al", 0.5821, 0.1149, 0.772], ["O", 0.3072, 0.5367, 0.8436], ["O", 0.1522, 0.1479, 0.6137], ["O", 0.0303, 0.5672, 0.4762], ["O", 0.4051, 0.8945, 0.9836], ["O", 0.48, 0.2071, 0.79], ["O", 0.0346, 0.2839, 0.6761], ["O", 0.1484, 0.8547, 0.8499], ["Al", 0.266, 0.2224, 0.523], ["O", 0.083, 0.7213, 0.9631], ["O", 0.4089, 0.4496, 0.5627], ["O", 0.9594, 0.1672, 0.9415], ["O", 0.7429, 0.1981, 0.48], ["O", 0.139, 0.1314, 0.0009], ["Ti", 0.6403, 0.8163, 0.7499], ["O", 0.4535, 0.4445, 0.9097], ["O", 0.0042, 0.9186, 0.9096], ["O", 0.6136, 0.6308, 0.4451], ["O", 0.3599, 0.2185, 0.5684], ["O", 0.0969, 0.6427, 0.8084], ["O", 0.8235, 0.5527, 0.8151], ["Ti", 0.615, 0.0561, 0.9008], ["O", 0.2267, 0.8448, 0.565], ["O", 0.2851, 0.9484, 0.7432], ["O", 0.9282, 0.7333, 0.7721], ["O", 0.8383, 0.8515, 0.6153], ["O", 0.0647, 0.3908, 0.6001], ["Ti", 0.9075, 0.8978, 0.736], ["O", 0.1301, 0.6636, 0.893], ["Ti", 0.4203, 0.2949, 0.919], ["Al", 0.2833, 0.0891, 0.5856], ["Al", 0.1639, 0.5696, 0.8511], ["O", 0.8387, 0.414, 0.6288], ["O", 0.6412, 0.1679, 0.7231], ["Al", 0.4282, 0.9144, 0.7334], ["O", 0.3053, 0.8178, 0.8998], ["O", 0.8901, 0.2752, 0.7329], ["O", 0.3206, 0.0323, 0.8902], ["Al", 0.8838, 0.4352, 0.7807], ["Ti", 0.9707, 0.7967, 0.5911], ["O", 0.7192, 0.7083, 0.7217], ["Ti", 0.6327, 0.6469, 0.9204], ["Ti", 0.1476, 0.8161, 0.9116], ["O", 0.5383, 0.0603, 0.4825], ["O", 0.9109, 0.7864, 0.6883], ["O", 0.6238, 0.858, 0.63], ["O", 0.1342, 0.1417, 0.4462], ["Ti", 0.9075, 0.4152, 0.6878], ["O", 0.0481, 0.9151, 0.7758], ["O", 0.5186, 0.2009, 0.9551], ["O", 0.5856, 0.2653, 0.5441], ["O", 0.932, 0.4763, 0.9633], ["O", 0.2124, 0.9468, 0.9523], ["Al", 0.238, 0.7435, 0.6053], ["Al", 0.6261, 0.0437, 0.6903], ["O", 0.4966, 0.7767, 0.733], ["O", 0.9014, 0.7907, 0.8465], ["Ti", 0.0468, 0.5602, 0.933], ["Al", 0.0302, 0.348, 0.5478], ["Al", 0.7487, 0.2497, 0.7522], ["O", 0.9587, 0.5017, 0.7398], ["O", 0.4775, 0.9807, 0.6861], ["Al", 0.9779, 0.0746, 0.8981], ["O", 0.0233, 0.9588, 0.4833], ["O", 0.88, 0.0869, 0.6127], ["Al", 0.0396, 0.6278, 0.7572], ["Al", 0.6996, 0.4665, 0.6469], ["O", 0.3954, 0.0024, 0.604], ["O", 0.9137, 0.6446, 0.5833], ["O", 0.995, 0.3603, 0.8089], ["O", 0.3275, 0.256, 0.4756], ["Ti", 0.8685, 0.8083, 0.9043], ["Ti", 0.464, 0.8958, 0.6359], ["O", 0.8693, 0.8564, 0.9742], ["O", 0.656, 0.0879, 0.6402], ["O", 0.9438, 0.0351, 0.7132], ["O", 0.5522, 0.2, 0.8797], ["O", 0.1817, 0.5018, 0.9556], ["Ti", 0.4913, 0.329, 0.5834], ["O", 0.0223, 0.7575, 0.5331], ["O", 0.8767, 0.0629, 0.8594], ["O", 0.9854, 0.549, 0.6584], ["O", 0.2061, 0.7941, 0.4827], ["O", 0.064, 0.4636, 0.8801], ["O", 0.514, 0.9405, 0.9099], ["O", 0.9362, 0.4679, 0.5441], ["O", 0.7143, 0.918, 0.7038], ["Al", 0.3659, 0.9295, 0.9316], ["O", 0.2221, 0.5976, 0.5878], ["Al", 0.004, 0.1796, 0.7168], ["Ti", 0.5634, 0.8185, 0.853], ["Al", 0.7826, 0.0232, 0.821], ["O", 0.8021, 0.9225, 0.7788], ["Ti", 0.1757, 0.0246, 0.7715], ["Ti", 0.2452, 0.1692, 0.8748], ["Ti", 0.1349, 0.8856, 0.5223], ["Al", 0.2938, 0.9205, 0.8507], ["O", 0.52, 0.666, 0.8708], ["O", 0.3898, 0.89, 0.4485], ["O", 0.3807, 0.3646, 0.9824], ["O", 0.3524, 0.281, 0.8589], ["O", 0.753, 0.4241, 0.6971], ["O", 0.1195, 0.6812, 0.7174], ["Al", 0.0332, 0.6916, 0.6751], ["O", 0.4309, 0.8654, 0.8314], ["Ti", 0.9397, 0.6223, 0.5199]]}, "structure_after_r2scan": {"lattice_angstrom": [[11.361, 0.0, 0.0], [0.0, 11.361, 0.0], [0.0, 0.0, 32.576]], "sites_fractional": [["Ge", 0.0391, 0.0204, 0.4367], ["Ge", 0.2482, 0.2328, 0.4332], ["Ge", 0.9826, 0.4836, 0.4341], ["Ge", 0.2763, 0.7799, 0.4357], ["Ge", 0.4882, 0.9914, 0.4382], ["Ge", 0.7759, 0.2726, 0.4319], ["Ge", 0.511, 0.5095, 0.4537], ["Ge", 0.7412, 0.7096, 0.4413], ["Ge", 0.1344, 0.3792, 0.3937], ["Ge", 0.3841, 0.1237, 0.39], ["Ge", 0.1331, 0.8784, 0.3893], ["Ge", 0.384, 0.6172, 0.3967], ["Ge", 0.6152, 0.3845, 0.3951], ["Ge", 0.8852, 0.122, 0.3929], ["Ge", 0.636, 0.874, 0.3992], ["Ge", 0.8768, 0.6225, 0.3904], ["Ge", 0.0057, 0.2528, 0.3502], ["Ge", 0.2546, 0.0034, 0.3476], ["Ge", 0.0021, 0.7521, 0.3491], ["Ge", 0.2538, 0.507, 0.35], ["Ge", 0.506, 0.2538, 0.3489], ["Ge", 0.7526, 0.9991, 0.3512], ["Ge", 0.5035, 0.751, 0.353], ["Ge", 0.7462, 0.4978, 0.3495], ["Ge", 0.125, 0.125, 0.3052], ["Ge", 0.375, 0.375, 0.3052], ["Ge", 0.125, 0.625, 0.3052], ["Ge", 0.375, 0.875, 0.3052], ["Ge", 0.625, 0.125, 0.3052], ["Ge", 0.875, 0.375, 0.3052], ["Ge", 0.625, 0.625, 0.3052], ["Ge", 0.875, 0.875, 0.3052], ["Ge", 0.0, 0.0, 0.2616], ["Ge", 0.25, 0.25, 0.2616], ["Ge", 0.0, 0.5, 0.2616], ["Ge", 0.25, 0.75, 0.2616], ["Ge", 0.5, 0.0, 0.2616], ["Ge", 0.75, 0.25, 0.2616], ["Ge", 0.5, 0.5, 0.2616], ["Ge", 0.75, 0.75, 0.2616], ["Ge", 0.125, 0.375, 0.218], ["Ge", 0.375, 0.125, 0.218], ["Ge", 0.125, 0.875, 0.218], ["Ge", 0.375, 0.625, 0.218], ["Ge", 0.625, 0.375, 0.218], ["Ge", 0.875, 0.125, 0.218], ["Ge", 0.625, 0.875, 0.218], ["Ge", 0.875, 0.625, 0.218], ["Ge", 0.0, 0.25, 0.1744], ["Ge", 0.25, 0.0, 0.1744], ["Ge", 0.0, 0.75, 0.1744], ["Ge", 0.25, 0.5, 0.1744], ["Ge", 0.5, 0.25, 0.1744], ["Ge", 0.75, 0.0, 0.1744], ["Ge", 0.5, 0.75, 0.1744], ["Ge", 0.75, 0.5, 0.1744], ["Ge", 0.125, 0.125, 0.1308], ["Ge", 0.375, 0.375, 0.1308], ["Ge", 0.125, 0.625, 0.1308], ["Ge", 0.375, 0.875, 0.1308], ["Ge", 0.625, 0.125, 0.1308], ["Ge", 0.875, 0.375, 0.1308], ["Ge", 0.625, 0.625, 0.1308], ["Ge", 0.875, 0.875, 0.1308], ["Ge", 0.9918, 0.0065, 0.0891], ["Ge", 0.244, 0.2514, 0.0868], ["Ge", 0.0029, 0.5, 0.0867], ["Ge", 0.2471, 0.746, 0.0876], ["Ge", 0.5015, 0.9995, 0.0864], ["Ge", 0.7455, 0.252, 0.0855], ["Ge", 0.5037, 0.5019, 0.0836], ["Ge", 0.7459, 0.7532, 0.0871], ["Ge", 0.1096, 0.3634, 0.0404], ["Ge", 0.367, 0.1192, 0.0453], ["Ge", 0.1144, 0.8763, 0.05], ["Ge", 0.3641, 0.6216, 0.041], ["Ge", 0.6372, 0.3798, 0.0367], ["Ge", 0.8613, 0.1179, 0.0423], ["Ge", 0.6192, 0.8705, 0.0406], ["Ge", 0.8786, 0.6321, 0.0466], ["Ge", 0.0016, 0.2086, 0.996], ["Ge", 0.221, 0.0041, 0.0058], ["Ge", 0.9753, 0.7817, 0.0039], ["Ge", 0.255, 0.4692, 0.0001], ["Ge", 0.477, 0.2614, 0.0043], ["Ge", 0.7545, 0.9811, 0.9947], ["Ge", 0.4659, 0.7717, 0.0004], ["Ge", 0.7883, 0.5112, 0.995], ["O", 0.1011, 0.1666, 0.751], ["O", 0.8932, 0.6819, 0.9219], ["O", 0.7007, 0.0725, 0.5546], ["O", 0.5241, 0.9849, 0.7679], ["O", 0.0596, 0.1995, 0.8759], ["O", 0.3169, 0.7928, 0.6439], ["O", 0.2437, 0.3745, 0.636], ["Ti", 0.7691, 0.0339, 0.604], ["O", 0.0549, 0.7731, 0.6297], ["O", 0.2565, 0.2413, 0.9269], ["Ti", 0.6977, 0.7397, 0.6775], ["O", 0.6893, 0.6043, 0.9702], ["O", 0.4877, 0.7075, 0.9526], ["O", 0.222, 0.0643, 0.8242], ["Al", 0.4243, 0.5424, 0.8646], ["Al", 0.1119, 0.2949, 0.6398], ["Al", 0.9185, 0.4997, 0.6071], ["O", 0.6994, 0.1689, 0.795], ["Ti", 0.9656, 0.3418, 0.8629], ["O", 0.8079, 0.3549, 0.8672], ["O", 0.566, 0.3687, 0.6255], ["O", 0.8783, 0.377, 0.4506], ["O", 0.7076, 0.0399, 0.9469], ["O", 0.1725, 0.3666, 0.5411], ["Ti", 0.6975, 0.4556, 0.8435], ["Al", 0.0173, 0.8151, 0.8185], ["O", 0.2003, 0.0999, 0.5455], ["Ti", 0.6302, 0.1541, 0.5144], ["Ti", 0.2415, 0.4568, 0.589], ["Al", 0.4702, 0.2919, 0.8347], ["O", 0.6387, 0.0015, 0.8582], ["O", 0.6815, 0.5964, 0.6557], ["O", 0.012, 0.9414, 0.5639], ["O", 0.5252, 0.4402, 0.8367], ["O", 0.6444, 0.7755, 0.8146], ["O", 0.6751, 0.5407, 0.8889], ["O", 0.6869, 0.7955, 0.904], ["O", 0.7166, 0.392, 0.7857], ["Al", 0.7926, 0.7192, 0.8141], ["Ti", 0.0336, 0.0985, 0.5744], ["O", 0.7947, 0.6746, 0.4917], ["O", 0.9855, 0.2075, 0.5389], ["Al", 0.5631, 0.13, 0.773], ["O", 0.2847, 0.555, 0.8455], ["O", 0.1486, 0.153, 0.6186], ["O", 0.0128, 0.5524, 0.4817], ["O", 0.3858, 0.9009, 0.9861], ["O", 0.4603, 0.2259, 0.7888], ["O", 0.0088, 0.2916, 0.681], ["O", 0.1298, 0.8672, 0.8524], ["Al", 0.2569, 0.2388, 0.528], ["O", 0.0715, 0.7322, 0.9644], ["O", 0.3948, 0.4674, 0.5703], ["O", 0.9492, 0.1746, 0.947], ["O", 0.7368, 0.2003, 0.4773], ["O", 0.135, 0.1357, 0.0052], ["Ti", 0.6005, 0.8208, 0.7585], ["O", 0.4314, 0.4573, 0.9108], ["O", 0.9854, 0.9329, 0.9115], ["O", 0.612, 0.6268, 0.4401], ["O", 0.3581, 0.2327, 0.5724], ["O", 0.0678, 0.6594, 0.8086], ["O", 0.8061, 0.5642, 0.8177], ["Ti", 0.5915, 0.0757, 0.9065], ["O", 0.2141, 0.8335, 0.5644], ["O", 0.26, 0.9669, 0.7445], ["O", 0.891, 0.751, 0.7726], ["O", 0.8097, 0.8749, 0.6026], ["O", 0.0367, 0.3858, 0.6033], ["Ti", 0.8618, 0.9141, 0.741], ["O", 0.1079, 0.6763, 0.8938], ["Ti", 0.4045, 0.3055, 0.9188], ["Al", 0.284, 0.1052, 0.5924], ["Al", 0.1396, 0.5844, 0.851], ["O", 0.8176, 0.4094, 0.6346], ["O", 0.6234, 0.1691, 0.7232], ["Al", 0.4039, 0.9347, 0.7377], ["O", 0.2864, 0.8272, 0.9016], ["O", 0.8754, 0.2922, 0.742], ["O", 0.3039, 0.0438, 0.8925], ["Al", 0.8652, 0.4364, 0.782], ["Ti", 0.9416, 0.802, 0.588], ["O", 0.6692, 0.6991, 0.7314], ["Ti", 0.6175, 0.6564, 0.9229], ["Ti", 0.1287, 0.828, 0.9135], ["O", 0.528, 0.0614, 0.4843], ["O", 0.8601, 0.7778, 0.6847], ["O", 0.5806, 0.8196, 0.6463], ["O", 0.1305, 0.1409, 0.4485], ["Ti", 0.8902, 0.4169, 0.6906], ["O", 0.0258, 0.9262, 0.7792], ["O", 0.5043, 0.2031, 0.9545], ["O", 0.573, 0.2903, 0.5365], ["O", 0.9173, 0.4833, 0.9641], ["O", 0.1958, 0.9577, 0.9543], ["Al", 0.2061, 0.7515, 0.6098], ["Al", 0.6171, 0.0383, 0.6931], ["O", 0.4561, 0.7901, 0.7425], ["O", 0.884, 0.7989, 0.8497], ["Ti", 0.0325, 0.5705, 0.9346], ["Al", 0.0179, 0.3522, 0.5498], ["Al", 0.7172, 0.2801, 0.747], ["O", 0.9274, 0.5158, 0.7408], ["O", 0.4633, 0.9887, 0.69], ["Al", 0.9607, 0.0902, 0.9016], ["O", 0.0336, 0.948, 0.4831], ["O", 0.9079, 0.1101, 0.6104], ["Al", 0.0035, 0.6469, 0.7577], ["Al", 0.6738, 0.4425, 0.6531], ["O", 0.3888, 0.0065, 0.6076], ["O", 0.8875, 0.6436, 0.585], ["O", 0.9816, 0.3763, 0.8114], ["O", 0.3156, 0.2635, 0.4799], ["Ti", 0.8516, 0.8188, 0.9076], ["Ti", 0.4375, 0.8923, 0.6426], ["O", 0.858, 0.866, 0.9773], ["O", 0.6724, 0.0674, 0.6446], ["O", 0.9084, 0.0486, 0.7172], ["O", 0.5296, 0.2177, 0.8803], ["O", 0.1685, 0.5131, 0.9575], ["Ti", 0.4851, 0.341, 0.5798], ["O", 0.0025, 0.7436, 0.5334], ["O", 0.8565, 0.0919, 0.8639], ["O", 0.9622, 0.5485, 0.6599], ["O", 0.1997, 0.7615, 0.4816], ["O", 0.045, 0.4773, 0.882], ["O", 0.4971, 0.949, 0.9133], ["O", 0.9081, 0.4599, 0.5484], ["O", 0.6934, 0.9146, 0.7152], ["Al", 0.3478, 0.9378, 0.9335], ["O", 0.1943, 0.602, 0.5969], ["Al", 0.9765, 0.1881, 0.7225], ["Ti", 0.5423, 0.8377, 0.86], ["Al", 0.758, 0.0582, 0.8261], ["O", 0.7867, 0.9517, 0.787], ["Ti", 0.1497, 0.0349, 0.7746], ["Ti", 0.227, 0.1808, 0.8761], ["Ti", 0.1209, 0.85, 0.5203], ["Al", 0.2745, 0.9337, 0.853], ["O", 0.5004, 0.6821, 0.8742], ["O", 0.3787, 0.8883, 0.4522], ["O", 0.3719, 0.3696, 0.9834], ["O", 0.331, 0.2932, 0.8591], ["O", 0.7246, 0.388, 0.7019], ["O", 0.0779, 0.7014, 0.7171], ["Al", 0.9928, 0.6992, 0.6743], ["O", 0.4135, 0.8819, 0.8352], ["Ti", 0.9134, 0.6099, 0.5216]]}, "definitions": "The barrier for holes is the channel's valence edge less the insulator's, and that for electrons is the insulator's conduction edge less the channel's. By our own rule, the glass's valence edge passes over one filled level for every 20 anions, which in oxides usually puts it 0.2 to 0.7 eV under the highest, and with nitrogen can put it further. Its conduction edge passes over up to as many empty levels that are spread over fewer than ten atoms.", "run_times": ["r²SCAN and HSE06 on the channel's crystal in our DFT code (8 atoms): 44 s on 16 vCPUs (Intel Xeon).", "melt, quench and vibrations of the glass with PET-MAD, 6 runs (110 atoms): 818 to 1,363 s each on 4 vCPUs (Intel Xeon).", "r²SCAN relaxation of the glass in our DFT code, 6 runs (110 atoms): 114 to 442 s each on 16 vCPUs (AMD EPYC, Intel Xeon).", "levels of the glass in our DFT code, once with HSE06 and twice with dielectric-dependent PBE0, 6 runs (110 atoms): 258 to 387 s each on 16 vCPUs (AMD EPYC, Intel Xeon).", "melt and quench of the insulator on the channel with PET-MAD, 10 runs (236 atoms): 749 to 1,516 s each on 16 vCPUs (AMD EPYC, Intel Xeon).", "r²SCAN relaxation of the stack in our DFT code, 10 runs (236 atoms): 211 to 772 s each on 16 vCPUs (AMD EPYC, Intel Xeon)."]}